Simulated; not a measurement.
{"formula": "HgCrO4", "space_group": "Cmcm", "property": "electric field gradients and quadrupole couplings", "method": {"name": "r²SCAN", "program": "dft", "known_error": "These runs use's own PAW data, which differ from the ground state's."}, "notes": ["The gradients are for atoms at rest. Vzz is the tensor's principal value of largest size. A coupling is the size of eQVzz/h, for the isotope's tabulated quadrupole moment Q (Stone, IAEA, INDC(NDS)-0833, 2021). A site's number counts its element's sites in the structure's order.", "Spin–orbit coupling is left out, which can move the gradients at and beside Hg. In our tests it moved some heavy elements' by next to nothing, and Bi's in Bi₂Se₃ by over half.", "We haven't compared a gradient at Hg with measurement, so the known error doesn't cover it.", "The remaining notes are on the crystal's structure and ground state.", "The gap in r²SCAN is typically 20 to 30% too narrow, by our tests."], "caution": "Some of these results are doubtful; see the notes after them.", "structure": {"cell": {"a": 5.734, "b": 8.803, "c": 7.135}, "sites": [["Hg", "4a", 0, 0, 0], ["Cr", "4c", 0, 0.3624, 0.25], ["O", "8f", 0, 0.2583, 0.0637], ["O", "8g", 0.2403, 0.4716, 0.25]], "relaxed_in": "r²SCAN", "starting_structure": "a calculated one from the Materials Project"}, "values": {"sites": {"Hg": {"Vzz_1e21_V_per_m2": -5.96, "asymmetry": 0.77, "Vzz_axis": "at 73° to its shortest bond (to O)", "isotope": "201Hg", "quadrupole_coupling_size_MHz": 55.8, "highest_NQR_line_MHz": 30.6}, "Cr": {"Vzz_1e21_V_per_m2": -0.53, "asymmetry": 0.16, "isotope": "53Cr", "quadrupole_coupling_size_MHz": 1.94, "highest_NQR_line_MHz": 0.973}, "O1": {"Vzz_1e21_V_per_m2": 3.7, "asymmetry": 0.01, "isotope": "17O", "quadrupole_coupling_size_MHz": 2.29, "highest_NQR_line_MHz": 0.686}, "O2": {"Vzz_1e21_V_per_m2": -4.59, "asymmetry": 0.91, "isotope": "17O", "quadrupole_coupling_size_MHz": 2.84, "highest_NQR_line_MHz": 0.762}}}, "ground_state": {"method": "r²SCAN", "program": "dft", "energy_above_hull_meV_per_atom": 0, "magnetic_order": "none"}, "notes_on_the_results": {"notes": ["Where the asymmetry is near 1, Vzz's sign and axis say little."]}, "run_times": {"this_property": ["r²SCAN single point with electric field gradients (12 atoms, 240 k-points): 16 s on 4 vCPUs (Intel Xeon)."]}}